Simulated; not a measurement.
{"formula": "La3AgSiS7", "space_group": "P6_3", "property": "surface energy and band edges", "of": {"face": "(1 0 -1 0)", "termination": "S, with S at 0.61 Å and La at 1.04 Å beneath it as cut"}, "method": {"name": "r²SCAN on a slab, with HSE06 for the band edges that are marked so", "program": "dft", "known_error": "In our tests on ten faces, ionisation energies were on average 0.4 eV off in HSE06 and 0.8 in r²SCAN, and up to 1.1 and 1.7 too low (MgO), and seven faces' affinities 0.3 and 0.4 eV off on average, and up to 0.9 and 1.2; the surface energy is untested."}, "notes": ["The band edges are the crystal's own, and leave out the face's states in the gap.", "The cut breaks 13.1 La–S (2.92 to 3.15 Å) bonds per nm², for the two new faces together.", "The slab is bare and stoichiometric. A learned potential (PET-OMat) chose its cut and starting positions, from which r²SCAN relaxed it, with its middle held. A reconstruction may have been missed.", "The remaining notes are on the crystal's structure and ground state.", "r²SCAN puts Cu's and Ag's filled d levels too high, so such a compound's gap is typically 0.6 to 1.1 eV too narrow, and can close."], "values": {"surface_energy_J_per_m2": 0.63, "ionisation_energy_eV": 5.9, "electron_affinity_eV": 3.64, "ionisation_energy_hse06_eV": 6.27, "electron_affinity_hse06_eV": 3.48, "gap_at_face_eV": 1.98, "filled_surface_states_above_valence_top_eV": 0.28, "tensile_surface_stress_averaged_over_directions_N_per_m": 0.4, "outer_atoms_move_out_from_slab_middle_A": {"S": -0.05}}, "structure": {"cell": {"a": 10.497, "c": 5.817}, "sites": [["Ag", "2a", 0, 0, 0], ["La", "6c", 0.121, 0.3596, 0.0363], ["Si", "2b", "1/3", "2/3", 0.6251], ["S", "2b", "1/3", "2/3", 0.2638], ["S", "6c", 0.0868, 0.2637, 0.5243], ["S", "6c", 0.1194, 0.5935, 0.7659]], "relaxed_in": "r²SCAN", "starting_structure": "a measured one from the Crystallography Open Database", "slab": {"atoms": 72, "thickness_A": 27.3, "surface_cell": {"a": 5.82, "b": 10.5, "gamma": 90.0}}}, "ground_state": {"method": "r²SCAN", "program": "dft", "energy_above_hull_meV_per_atom": 0, "magnetic_order": "none"}, "notes_on_the_results": {"notes": ["Another cut of this face gives 0.69 J/m²."]}, "run_times": {"this_property": ["The learned potential PET-OMat, first guess at the structure, which DFT may not use (24 atoms): 8 s on 4 vCPUs (Intel Xeon).", "The learned potential PET-OMat, screening and relaxations of candidate slabs, 4 runs (at most 128 atoms): from 48 s (1 face) to 4.6 min (13 faces) on 16 vCPUs, summing to 8.3 min.", "r²SCAN relaxation in a fixed cell, 10 runs (cell with vacuum): from 36 s (48 atoms, 3 k-points, 6 steps) to 4.6 min (120 atoms, 4 k-points, 9 steps) on 16 vCPUs (AMD EPYC), summing to 15 min.", "r²SCAN single point, 24 runs: from 16 s (48 atoms, 3 k-points, cell with vacuum) to 12 min (120 atoms, 30 k-points, cell with vacuum) on 16 vCPUs (AMD EPYC), summing to 34 min.", "r²SCAN single point, 4 runs (24 atoms): from 16 s (20 k-points) to 49 s (40 k-points) on 4 vCPUs (AMD EPYC), summing to 2.2 min.", "r²SCAN single point with band energies, 5 runs (cell with vacuum): from 2.3 min (72 atoms, 8 k-points, bands at 13 k-points) to 9.2 min (120 atoms, 4 k-points, bands at 14 k-points) on 16 vCPUs (AMD EPYC), summing to 19 min.", "r²SCAN single point with band energies, 2 runs (24 atoms, bands at 1 k-point): 15 s (16 k-points) and 23 s (36 k-points) on 4 vCPUs (AMD EPYC).", "HSE06 single point with band energies (24 atoms, 36 k-points, bands at 2 k-points): 53 s on 32 vCPUs (Intel Xeon).", "HSE06 single point, 5 runs (cell with vacuum): from 12 min (48 atoms, 3 k-points) to 49 min (72 atoms, 2 k-points) on 16 vCPUs (AMD EPYC), summing to 2.7 h.", "Together these used 65 vCPU-hours.", "These runs were for 8 cuts of its faces together."]}}